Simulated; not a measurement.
{"formula": "Ni12AlSb3", "space_group": "P4/mmm", "property": "orbital make-up of the electronic states", "method": {"name": "r²SCAN, with Löwdin's projections of the states", "program": "our DFT code", "known_error": "In our tests on 61 crystals, our DFT code and VASP agreed within 0.05 eV on a centre and 1 point on a share nine times in ten, but another choice of orbitals often changes a share by 10 to 60% of itself, and typically moves a centre by 0.1 eV, or by 0.3 for an early metal's d and 0.7 for a metal's p."}, "notes": ["Our DFT code projects the states on free atoms' orbitals, made orthogonal by Löwdin's method, and our own script averages over energy, so counts and shares are approximate.", "A shell's centre is the mean energy of the middle 80% of its filled states, over all its element's atoms, and its marks are the means around their 10% and 90% points. Its count includes its share of the bonds, so a formally empty shell has one too.", "Energies are from the Fermi level, and states are counted down to −12 eV, or −17 for Al 3p, Sb 5s and Sb 5p. A shell may have gaps between its marks, so its centre is a mean and needn't be a level. Weight in a distant band can pull a mark far out, and the centre too.", "Densities of states are of both spins, and are converged to about 5%, except beside narrow peaks and in dips. Those at the Fermi level are averaged over about 0.1 eV, so beside a steep edge they take in its tail.", "The rest of the states lies in shells that aren't named, such as most elements' outer s, or in no orbital, as between the atoms. Most metals' empty p shells aren't projected on, so their neighbours' counts and shares take in part of that weight.", "These states are calculated without spin–orbit coupling, which would split Sb 5p."], "values": {"filled_shells": {"Ni 3d": {"electrons_per_atom": 8.9, "centre_eV": -2.06, "lower_mark_eV": -3.9, "upper_mark_eV": -0.8}, "Al 3p": {"electrons_per_atom": 2.4, "centre_eV": -4.31, "lower_mark_eV": -7.4, "upper_mark_eV": -1.9}, "Sb 5s": {"electrons_per_atom": 1.6, "centre_eV": -11.12, "lower_mark_eV": -12.9, "upper_mark_eV": -4.5}, "Sb 5p": {"electrons_per_atom": 3.5, "centre_eV": -5.58, "lower_mark_eV": -7.8, "upper_mark_eV": -2.7}}, "states_at_the_fermi_level_per_eV_per_atom": 0.54, "mean_states_per_eV_per_atom_in_ranges_from_the_fermi_level": {"−1.5 to 0 eV": 1.7, "−0.3 to 0 eV": 0.59, "0 to 0.3 eV": 0.76, "0 to 1.5 eV": 0.47}, "shares_at_the_fermi_level_percent": {"Ni 3d": 80, "Sb 5p": 14, "Al 3p": 1, "Sb 5s": 1, "the rest": 5}, "states_at_the_fermi_level_per_eV_per_atom_of_its_element": {"Ni 3d": 0.57, "Al 3p": 0.11, "Sb 5s": 0.014, "Sb 5p": 0.4}}, "structure": {"cell": {"a": 3.661, "c": 14.506}, "sites": [["Ni", "1a", 0, 0, 0], ["Ni", "1b", 0, 0, 0.5], ["Ni", "2g", 0, 0, 0.2471], ["Ni", "4i", 0, 0.5, 0.117], ["Ni", "4i", 0, 0.5, 0.3724], ["Al", "1c", 0.5, 0.5, 0], ["Sb", "1d", 0.5, 0.5, 0.5], ["Sb", "2h", 0.5, 0.5, 0.242]], "relaxed_in": "r²SCAN", "starting_structure": "a calculated one from the Alexandria database"}, "ground_state": {"method": "r²SCAN", "program": "our DFT code", "energy_above_hull_meV_per_atom": 24, "magnetic_order": "none"}, "notes_on_the_results": {"notes": ["Within 1.5 eV of the Fermi level the density of states, per eV and atom and averaged over about 0.1 eV, is highest (3.86) at the lower end of that range. Within 1.5 eV of the Fermi level it is lowest (0.29) at +1.35 eV."]}, "run_times": {"this_property": ["Our DFT code, r²SCAN single point with density of states (16 atoms, 300 k-points, 1,620-point k-mesh for the density of states): 32 s on 16 vCPUs (AMD EPYC)."]}}